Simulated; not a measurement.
{"material": "amorphous SiO₂/largely crystalline HfO₂ with an oxide layer of 75% Dy and 25% Nb", "family": "dipole layers between amorphous silica and largely crystalline hafnia", "design": {"dopant": "Dy", "codopant": "Nb", "share": 25}, "added_cations_1e14_per_cm2": {"Dy": 5.44, "Nb": 1.81}, "method": "Learned potentials made this structure. NEP89 quenched the two films, and PET-MAD relaxed them, and then, with every mass set to 25 u, melted the middle of the stack at 5000 K, held it at 3200 K for 4.5 ps, cooled it to 1400 K in 9 ps and then to 100 K, and relaxed it. r²SCAN in our DFT code at 500 eV (PAW, Γ point, dipole correction) then relaxed it for up to 12 steps, towards 0.12 eV/Å. Atoms tagged 0 stayed where the potentials put them, and those tagged 2 moved as one body. The undoped stacks' and crystalline oxides' values were calculated beforehand in our DFT code, with the same PAW files. A threshold shift is the vacuum step of a blank, which is the same stack with a layer of HfO₂, less this stack's. The learned potential is poor for open 4f shells, so it melted Y in place of Dy, and only the DFT relaxation tells the two apart. There Dy is trivalent, with its 4f electrons held in the core, so their levels are left out of the gap.", "check_against_measurements": "This method missed its check: for six elements, differences between mean shifts were 0.32 V off, where 0.25 was allowed and predicting no change gives 0.44. That supports a large change's direction, and not its size. The other quantities are unchecked. Measured with Dy alone, in other stacks: about −0.25 V from a 1 nm cap, of which an unknown share reached the interface (Van Elshocht et al., Journal of Vacuum Science and Technology B 27, 209, 2009). No measured shift was compared for Nb.", "limits": "There is no silicon channel, gate metal or fixed charge, and the layer was put at the interface by hand. The potentials have no explicit long-range electrostatics. PET-MAD's energies favour large dipoles more than r²SCAN's do, so it probably exaggerates differences between layers. The slab's free faces can set its gap. The melt's height is fixed by an assumed volume for each oxide, which the added thickness mostly repeats.", "note": "This is one small glass. Its step scatters from glass to glass by 0.6 to 1.2 V, depending on the layer, so only the mean of many is a prediction. A state's shares are as our DFT code divides it among the atoms, and another division would give other shares.", "caution": "Some of these results are doubtful; see the notes after them.", "zero_of_the_shifts": "The blank only adds HfO₂ to HfO₂, which should shift nothing, yet its vacuum step lies 0.26 ± 0.05 V from that of the stack with no layer, for an unknown cause. So the zero of these shifts is unsure by about that much, and those from the blank were mostly more negative than the measured ones.", "threshold_shift_of_all_cells_V": {"mean": -0.32, "standard_error": 0.066, "cells": 128, "mean_from_the_stack_with_no_layer": -0.056}, "r2SCAN": {"vacuum_step_hafnia_less_silica_eV": -1.853, "slab_gap_eV": 3.876, "highest_filled_state_shares": {"O": 0.95, "Si": 0.02, "Hf": 0.0, "Dy": 0.02, "Nb": 0.0}, "lowest_empty_state_shares": {"O": 0.37, "Si": 0.01, "Hf": 0.08, "Dy": 0.06, "Nb": 0.48}, "threshold_shift_V": 1.306, "largest_force_left_eV_per_angstrom": 0.359, "dopants": {"Dy": {"effective_coordination_number": 5.5, "oxygen_bond_angstrom": 2.259, "share_of_its_oxygens_on_Si": 0.39, "share_of_its_oxygens_on_Hf": 0.55}, "Nb": {"effective_coordination_number": 4.32, "oxygen_bond_angstrom": 1.883, "share_of_its_oxygens_on_Si": 0.22, "share_of_its_oxygens_on_Hf": 0.33}}, "Si_O_Si_bridges": 41, "oxygens_on_one_Si": 14, "O_O_bonds": 0}, "structure_from_the_learned_potentials": {"cell_angstrom": [10.5, 10.5, 29.0], "elements": "O O Si Si O O O O O Si O O O Si Si Si O O Si O Si O O Si O Si O Si O O O O O O O Si Si O Si O Si Si Si O O O Si Si O Si O O O O Si O O Si O O O O O O Si O O O O O Si O Hf O O O O Hf Hf Hf O O O O O Hf O Hf O Hf O O O O Hf Hf O O Hf O O O Hf Hf Hf O O O O Hf O O Hf O O Hf Hf O O O O O O O O Hf O Hf O O O O Hf O O O Hf Hf O Hf O O Hf O O O Dy O O Dy O O O O Dy Nb O Dy O O O O Dy Nb O Dy", "tags": "0101110001010011111010110011101101100000001000010100000110111011010100112212122211112121211122221212111212221122211211221221111211121221222112121111111111111111111111", "positions_angstrom": [[4.548, 9.423, 6.249], [9.863, 3.534, 9.305], [1.286, 8.733, 8.858], [0.603, 2.576, 9.712], [2.534, 8.851, 13.302], [3.398, 1.275, 10.823], [8.358, 1.677, 8.42], [8.595, 7.397, 7.713], [8.01, 4.345, 7.525], [4.657, 6.706, 10.291], [7.079, 8.586, 5.76], [0.244, 1.719, 11.101], [4.397, 6.359, 8.636], [4.321, 5.8, 7.14], [6.114, 8.954, 12.082], [6.494, 1.409, 11.295], [9.08, 8.748, 9.989], [8.475, 5.196, 12.619], [9.553, 5.853, 11.647], [0.946, 1.65, 8.402], [9.382, 7.363, 9.137], [2.76, 8.645, 8.171], [6.12, 1.343, 9.742], [2.303, 3.681, 18.643], [8.089, 6.135, 5.534], [7.242, 4.876, 6.18], [7.713, 8.732, 12.165], [3.411, 2.475, 9.776], [9.434, 1.869, 13.548], [6.336, 0.711, 5.278], [5.431, 8.114, 10.842], [3.223, 6.711, 10.984], [6.229, 2.314, 7.317], [6.614, 10.233, 15.745], [3.89, 4.186, 12.568], [0.662, 1.818, 6.791], [0.393, 9.435, 6.184], [3.767, 2.085, 8.251], [6.037, 2.273, 5.719], [2.039, 2.406, 6.215], [8.977, 3.139, 7.988], [6.831, 1.205, 8.318], [9.52, 1.2, 12.101], [0.237, 0.528, 5.885], [6.647, 10.227, 7.696], [4.456, 2.57, 5.578], [3.451, 2.866, 6.834], [9.204, 8.78, 11.604], [1.895, 8.942, 5.742], [5.091, 4.091, 11.455], [9.952, 2.892, 6.706], [6.951, 3.549, 5.208], [3.434, 4.455, 7.116], [9.718, 8.455, 5.59], [8.378, 7.651, 6.126], [4.534, 3.586, 10.061], [2.002, 3.304, 9.965], [3.227, 8.516, 6.597], [9.97, 10.111, 12.222], [0.504, 5.201, 11.764], [7.04, 7.58, 15.661], [3.613, 6.975, 6.269], [1.855, 5.235, 14.447], [5.621, 5.569, 11.063], [6.135, 9.835, 6.199], [8.94, 6.156, 10.141], [0.512, 7.299, 9.035], [5.642, 8.63, 13.602], [0.296, 9.447, 7.797], [5.799, 5.492, 6.574], [6.067, 8.739, 15.214], [1.459, 9.397, 10.305], [1.358, 0.115, 22.262], [5.192, 8.869, 21.783], [1.374, 8.975, 18.136], [10.489, 0.119, 23.735], [1.327, 7.342, 20.162], [9.195, 1.865, 23.363], [1.357, 7.115, 22.261], [9.195, 8.864, 23.365], [10.095, 3.747, 15.388], [1.106, 3.594, 19.843], [0.769, 1.435, 17.873], [8.887, 3.401, 19.71], [5.238, 7.118, 23.741], [9.924, 5.164, 19.622], [8.049, 0.115, 23.791], [5.217, 5.506, 19.598], [2.47, 1.865, 21.979], [10.053, 1.674, 19.496], [4.516, 8.583, 15.803], [3.227, 2.328, 18.942], [10.49, 7.118, 23.736], [8.049, 3.616, 23.79], [3.942, 8.864, 23.366], [6.606, 7.115, 22.268], [0.781, 5.724, 18.262], [10.442, 5.371, 21.778], [2.385, 0.339, 18.362], [7.718, 1.866, 21.979], [9.355, 8.608, 17.767], [9.162, 6.997, 19.718], [7.528, 3.455, 17.861], [1.357, 3.615, 22.262], [2.327, 7.032, 18.423], [8.049, 7.114, 23.792], [5.238, 0.117, 23.74], [7.718, 5.366, 21.978], [6.397, 0.192, 20.21], [5.117, 1.686, 19.693], [7.72, 8.865, 21.979], [5.238, 3.617, 23.742], [3.942, 5.365, 23.368], [1.094, 0.164, 20.138], [8.995, 4.938, 17.661], [3.942, 1.864, 23.368], [5.496, 8.887, 19.632], [6.382, 7.072, 20.198], [10.443, 8.87, 21.779], [5.192, 5.37, 21.784], [6.055, 1.85, 17.952], [10.489, 3.617, 23.734], [2.797, 3.616, 23.79], [9.063, 10.429, 19.459], [3.469, 0.445, 16.682], [8.119, 10.323, 17.419], [5.993, 3.587, 20.043], [6.607, 0.114, 22.268], [1.406, 10.017, 15.399], [8.745, 1.764, 17.7], [6.366, 5.237, 18.025], [2.797, 0.115, 23.79], [0.235, 8.571, 16.286], [10.442, 1.87, 21.777], [2.471, 8.866, 21.975], [3.269, 5.002, 18.968], [9.194, 5.365, 23.364], [6.606, 3.616, 22.268], [5.191, 1.871, 21.784], [0.558, 5.287, 16.24], [7.101, 3.186, 15.878], [2.796, 7.115, 23.789], [10.281, 8.749, 19.675], [2.47, 5.366, 21.977], [1.787, 2.145, 13.95], [4.102, 0.574, 14.13], [8.374, 3.74, 14.155], [8.111, 1.345, 11.367], [6.783, 8.92, 18.156], [5.295, 1.618, 15.88], [1.846, 7.142, 16.447], [5.878, 0.076, 11.953], [9.845, 6.858, 15.768], [10.028, 7.472, 12.155], [1.831, 6.716, 12.497], [2.841, 3.655, 14.073], [6.115, 2.876, 11.995], [0.234, 1.593, 15.632], [4.214, 7.395, 18.96], [1.818, 3.756, 17.097], [4.112, 3.374, 15.298], [9.468, 10.253, 15.931], [2.051, 0.1, 11.892], [3.258, 9.695, 14.91], [4.017, 10.358, 19.452], [7.867, 6.905, 17.498]]}, "structure_after_r2SCAN": {"cell_angstrom": [10.5, 10.5, 29.0], "elements": "O O Si Si O O O O O Si O O O Si Si Si O O Si O Si O O Si O Si O Si O O O O O O O Si Si O Si O Si Si Si O O O Si Si O Si O O O O Si O O Si O O O O O O Si O O O O O Si O Hf O O O O Hf Hf Hf O O O O O Hf O Hf O Hf O O O O Hf Hf O O Hf O O O Hf Hf Hf O O O O Hf O O Hf O O Hf Hf O O O O O O O O Hf O Hf O O O O Hf O O O Hf Hf O Hf O O Hf O O O Dy O O Dy O O O O Dy Nb O Dy O O O O Dy Nb O Dy", "tags": "0101110001010011111010110011101101100000001000010100000110111011010100112212122211112121211122221212111212221122211211221221111211121221222112121111111111111111111111", "positions_angstrom": [[4.548, 9.423, 6.249], [9.86, 3.55, 9.294], [1.286, 8.733, 8.858], [0.605, 2.601, 9.689], [1.937, 8.724, 13.371], [3.343, 1.32, 10.848], [8.358, 1.677, 8.42], [8.595, 7.397, 7.713], [8.01, 4.345, 7.525], [4.612, 6.701, 10.255], [7.079, 8.586, 5.76], [0.21, 1.707, 11.037], [4.397, 6.359, 8.636], [4.321, 5.8, 7.14], [6.053, 8.904, 11.876], [6.456, 1.352, 11.214], [9.066, 8.782, 9.916], [8.207, 5.245, 12.431], [9.381, 5.836, 11.545], [0.946, 1.65, 8.402], [9.38, 7.378, 9.108], [2.76, 8.645, 8.171], [6.02, 1.33, 9.687], [1.903, 3.36, 17.997], [8.089, 6.135, 5.534], [7.242, 4.876, 6.18], [7.645, 8.752, 12.052], [3.397, 2.485, 9.765], [9.17, 1.851, 13.345], [6.336, 0.711, 5.278], [5.434, 8.121, 10.592], [3.19, 6.75, 10.959], [6.229, 2.314, 7.317], [6.413, 9.923, 15.252], [3.878, 3.96, 12.516], [0.662, 1.818, 6.791], [0.393, 9.435, 6.184], [3.767, 2.085, 8.251], [6.037, 2.273, 5.719], [2.039, 2.406, 6.215], [8.977, 3.139, 7.988], [6.831, 1.205, 8.318], [9.44, 1.161, 11.94], [0.237, 0.528, 5.885], [6.647, 10.227, 7.696], [4.456, 2.57, 5.578], [3.451, 2.866, 6.834], [9.148, 8.78, 11.527], [1.895, 8.942, 5.742], [5.078, 4.058, 11.418], [9.952, 2.892, 6.706], [6.951, 3.549, 5.208], [3.434, 4.455, 7.116], [9.718, 8.455, 5.59], [8.378, 7.651, 6.126], [4.565, 3.568, 10.008], [2.0, 3.345, 9.941], [3.227, 8.516, 6.597], [9.92, 10.098, 12.155], [0.3, 5.128, 11.684], [6.828, 7.237, 15.333], [3.613, 6.975, 6.269], [1.788, 5.102, 14.072], [5.534, 5.574, 11.11], [6.135, 9.835, 6.199], [8.852, 6.162, 10.027], [0.512, 7.299, 9.035], [5.457, 8.351, 13.255], [0.296, 9.447, 7.797], [5.799, 5.492, 6.574], [5.87, 8.39, 14.85], [1.453, 9.384, 10.31], [0.952, -0.182, 21.691], [4.787, 8.572, 21.212], [0.91, 8.661, 17.752], [10.084, -0.178, 23.164], [0.828, 6.912, 19.626], [8.789, 1.567, 22.792], [0.951, 6.818, 21.69], [8.789, 8.566, 22.794], [9.657, 3.76, 15.018], [0.729, 3.36, 19.227], [0.494, 1.333, 17.492], [8.541, 3.177, 19.266], [4.832, 6.821, 23.17], [9.576, 4.973, 19.048], [7.644, -0.183, 23.22], [4.716, 5.205, 19.034], [2.064, 1.568, 21.408], [9.692, 1.47, 19.015], [4.328, 8.233, 15.451], [2.893, 2.075, 18.331], [10.084, 6.821, 23.165], [7.644, 3.318, 23.218], [3.536, 8.566, 22.795], [6.2, 6.818, 21.696], [0.328, 5.503, 17.547], [10.036, 5.074, 21.207], [1.966, 0.027, 17.76], [7.312, 1.568, 21.408], [8.922, 8.316, 17.179], [8.73, 6.787, 19.245], [7.112, 3.241, 17.484], [0.951, 3.318, 21.691], [1.908, 6.75, 17.91], [7.643, 6.817, 23.221], [4.832, -0.18, 23.169], [7.313, 5.069, 21.407], [5.974, -0.108, 19.685], [4.729, 1.369, 19.098], [7.314, 8.567, 21.408], [4.832, 3.32, 23.17], [3.536, 5.067, 22.796], [0.694, -0.107, 19.596], [8.393, 4.822, 17.348], [3.537, 1.567, 22.797], [5.013, 8.644, 19.099], [5.987, 6.769, 19.549], [10.037, 8.572, 21.208], [4.786, 5.073, 21.213], [5.89, 1.396, 17.465], [10.084, 3.319, 23.163], [2.391, 3.319, 23.218], [8.678, 10.21, 18.893], [3.52, 0.136, 16.387], [7.78, 10.156, 16.926], [5.633, 3.279, 19.43], [6.201, -0.183, 21.697], [1.287, 10.021, 15.622], [8.498, 1.632, 17.16], [5.786, 4.934, 17.457], [2.392, -0.182, 23.219], [-0.115, 8.462, 15.777], [10.036, 1.573, 21.206], [2.065, 8.568, 21.404], [2.806, 4.726, 18.34], [8.788, 5.068, 22.793], [6.2, 3.318, 21.696], [4.785, 1.573, 21.212], [0.321, 5.25, 15.528], [6.733, 2.949, 15.48], [2.391, 6.818, 23.218], [9.849, 8.506, 19.128], [2.064, 5.068, 21.406], [1.529, 1.971, 13.68], [3.71, 0.217, 13.762], [7.94, 3.662, 13.786], [8.064, 1.213, 11.138], [6.344, 8.795, 17.677], [5.131, 1.322, 15.364], [1.67, 7.113, 15.969], [5.823, 0.045, 11.908], [9.812, 6.796, 14.867], [9.907, 7.435, 12.037], [1.648, 6.686, 12.334], [2.669, 3.426, 13.887], [6.17, 2.845, 11.948], [-0.146, 1.66, 15.378], [3.775, 7.101, 18.476], [1.441, 3.462, 16.429], [3.821, 3.072, 15.19], [9.232, 10.161, 15.487], [1.996, 0.116, 11.937], [2.991, 9.428, 14.828], [3.55, 10.082, 18.977], [7.217, 6.72, 17.406]]}, "notes_on_the_results": {"known_limit": "Where our DFT code holds a lanthanide's 4f shell in the core, it uses pslibrary's PAW files with an added f projector. That projector was set by agreement with VASP, so a repeat in VASP isn't wholly independent. "}, "run_times": ["melt and quench of 2 cells with the learned potential PET-MAD, 64 runs (166 atoms): 2,020 to 5,031 s each on 4 vCPUs (AMD EPYC, Intel Xeon).", "r²SCAN relaxation in our DFT code, 128 runs (166 atoms): 117 to 952 s each on 16 vCPUs (AMD EPYC, Intel Xeon).", "HSE06 single point in our DFT code, 4 runs (166 atoms): 514 to 1,185 s each on 16 vCPUs (AMD EPYC, Intel Xeon)."]}